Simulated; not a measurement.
{"material": "amorphous Hf₆₃Al₃₇ oxide", "nominal_atomic_percent": {"Al": 13.14, "Hf": 22.38, "O": 64.48}, "how_its_cells_were_made": "The learned potential PET-MAD-S 1.6 cooled 6 melts of about 101 atoms (starting temperature 3900 to 4400 K) at 86 to 96 K/ps, with its pressure corrected to DFT's, to 45% of their starting temperature, and then to 300 K in a few ps. VASP, in r²SCAN+rVV10 without spin, then relaxed each glass's atoms and volume at 0 K. Springs kept the hot anions from pairing. So fast a quench leaves more disorder than a real glass has, and the composition may really crystallise or unmix.", "cell": "Number 1 of 6. One cell's values scatter about the glass's.", "atoms_in_the_cell": {"Al": 14, "Hf": 23, "O": 67}, "structure": {"method": "A learned potential's quench, last relaxed in r²SCAN+rVV10 by our DFT code.", "cubic_cell_side_angstrom": 10.684, "positions_angstrom": {"Al": [[9.91, 7.42, 1.54], [9.85, 8.65, 4.46], [6.81, 2.04, 6.56], [6.33, 4.73, 7.72], [0.73, 0.26, 5.14], [6.1, 4.87, 0.47], [7.9, 7.32, 6.71], [7.22, 0.12, 4.77], [7.32, 8.11, 0.64], [8.48, 4.88, 2.79], [4.51, 5.5, 3.09], [1.91, 2.56, 2.39], [4.87, 6.7, 5.59], [10.36, 3.42, 4.54]], "Hf": [[9.56, 1.74, 7.4], [7.86, 2.72, 10.04], [4.43, 10.09, 6.5], [0.29, 0.6, 10.24], [10.23, 8.64, 7.84], [10.58, 5.39, 6.86], [0.91, 5.8, 3.15], [9.66, 1.16, 2.53], [2.91, 6.46, 0.65], [0.65, 3.68, 10.27], [3.75, 0.52, 3.75], [3.04, 5.16, 7.86], [4.45, 3.3, 5.07], [6.68, 2.4, 2.56], [6.77, 9.97, 8.64], [1.85, 8.17, 5.86], [1.43, 9.59, 2.03], [3.97, 2.2, 10.45], [2.51, 1.95, 7.49], [8.47, 6.03, 9.55], [3.14, 9.06, 9.25], [4.97, 9.76, 1.23], [7.06, 7.76, 3.83]], "O": [[6.71, 4.51, 9.46], [5.99, 0.53, 7.21], [2.96, 6.64, 9.28], [9.85, 5.72, 2.04], [10.26, 10.39, 1.19], [4.93, 5.8, 7.34], [5.19, 7.01, 3.72], [1.8, 1.85, 9.51], [8.99, 7.78, 0.1], [3.84, 1.34, 5.87], [7.86, 2.86, 7.82], [3.82, 8.29, 0.36], [5.78, 2.86, 0.39], [10.68, 1.67, 4.31], [4.23, 0.18, 10.36], [3.76, 3.38, 8.83], [2.39, 10.12, 5.08], [1.57, 8.56, 7.91], [0.02, 9.46, 5.99], [7.87, 0.66, 3.22], [3.43, 9.49, 2.58], [6.44, 7.47, 5.85], [7.82, 5.76, 7.55], [3.24, 2.46, 3.66], [1.08, 4.35, 8.36], [8.24, 0.93, 6.11], [7.54, 0.88, 9.4], [0.81, 1.25, 6.71], [6.51, 8.65, 2.09], [6.88, 6.51, 0.13], [9.35, 4.43, 10.17], [7.36, 4.31, 1.57], [10.04, 3.43, 6.37], [5.76, 3.46, 6.67], [5.39, 3.9, 3.25], [1.72, 6.22, 6.59], [0.99, 7.62, 1.56], [8.12, 9.21, 4.95], [0.04, 10.05, 3.6], [1.99, 0.79, 2.48], [5.18, 0.89, 2.25], [6.46, 9.33, 10.46], [2.82, 6.03, 2.72], [0.82, 7.63, 4.23], [3.8, 8.09, 5.98], [7.73, 5.95, 3.9], [4.62, 5.49, 1.15], [2.83, 3.62, 6.42], [9.07, 8.08, 2.91], [8.88, 3.28, 3.46], [4.96, 9.04, 8.23], [10.54, 5.22, 4.82], [10.05, 10.46, 8.62], [5.48, 10.11, 4.69], [1.69, 9.84, 10.58], [4.07, 5.26, 4.92], [1.33, 5.25, 0.5], [0.99, 3.79, 3.25], [3.08, 0.03, 7.93], [10.13, 6.68, 8.54], [6.29, 1.93, 4.73], [0.3, 2.24, 1.12], [9.9, 2.2, 9.37], [2.8, 3.09, 0.98], [8.25, 1.91, 1.16], [9.59, 7.3, 6.16], [8.07, 8.53, 8.02]]}}, "density": {"method": "The volume that VASP's r²SCAN+rVV10 gave after the learned potential's quench.", "known_error": "It was 4% from the measured density (root mean square) in 45 oxide glasses and dense films.", "g_per_cm3": 7.56}, "thermal_conductivity": {"method": "Calculated by the harmonic theory of Allen and Feldman, in r²SCAN+rVV10 without spin, by our plane-wave PAW DFT code. That relaxed the cell's atoms again at its volume, to 0.003 eV/Å, and found its force constants by perturbation theory, at 500 eV and Γ. They were interpolated to 4×4×4 wavevectors, with the long-ranged forces of the Born charges. A mode's diffusivity sums its couplings to the others by the heat flux, and we gave that sum's delta function a Gaussian's standard deviation of 1.2 meV, which is four spacings of the lower half of the modes. The modes have Bose–Einstein statistics, and the structure is frozen at every temperature. Anharmonicity, the long free paths of sound waves, any electrons' heat and a film's interfaces are left out.", "known_error": "It usually reads low, and it failed its check on films. For about 55 bulk oxide glasses at room temperature, it gave a median 0.8 of the measured value, and 0.65 to 1.1 for eight in ten. About a quarter of those were measured as diffusivities, which we multiplied by our own heat capacities. For 19 oxide and nitride films the median was 0.8 too, but that range was 0.5 to 1.6, and it predicted the changes between one laboratory's films no better than assuming none. In–Zn and In–Ga–Zn oxides read 0.45 to 0.75, and no oxide of Hf or Zr could be checked. Other temperatures are nearly unchecked, and the cold values can be much lower still, as Si₃N₄'s was at 100 K.", "at_300_k_w_per_m_k": 0.897, "along_x_y_and_z_at_300_k_w_per_m_k": [0.826, 0.953, 0.912], "by_temperature_w_per_m_k": {"100 K": 0.395, "150 K": 0.571, "200 K": 0.712, "250 K": 0.819, "300 K": 0.897, "400 K": 0.998, "500 K": 1.05, "600 K": 1.09}}, "dielectric_response": {"method": "Perturbation theory in r²SCAN+rVV10 by our DFT code, on a shifted 2×2×2 mesh, with the ions' part from the harmonic modes at Γ. One soft mode can dominate that part in a cell.", "known_error": "These weren't themselves checked against measurements. In 356 oxide cells both constants were a median 2% above those of a method in VASP, whose static constant erred by about 25% against measured oxides. That one was 1.6 to 1.8 times too high for five of nine films with much La or Zr, and only 0.4 to 0.6 of the four highest measured constants, those of Nb₂O₅, SrTa₂O₆, LaLuO₃ and a bismuth borate.", "electronic_dielectric_constant": 3.88, "static_dielectric_constant": 17.3, "mean_born_charges_e": {"Al": 2.99, "Hf": 4.82, "O": -2.28}}, "run_times": ["r²SCAN+rVV10 relaxation, perturbation theory with a field and Allen–Feldman sums in our DFT code (104 atoms): 929 s on 16 vCPUs (Intel Xeon)."]}